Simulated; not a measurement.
{"formula": "Rb3NaNp2Se6", "space_group": "C2/m", "property": "effective masses", "method": {"name": "r²SCAN+rVV10 without spin–orbit coupling or phonons, as the bare bands' conductivity masses, averaged over each edge's carriers at 300 K", "program": "The DFT code and BoltzTraP2 26.3.1"}, "notes": ["A carrier's mass is the harmonic mean over directions.", "The distance to the next band is the least at one k-point, among the states within 0.1 eV of the edge.", "The moments are held in their order, which a real crystal may have lost at 300 K. Another order, even of nearly the same energy, can halve or double a heavy mass.", "Values are capped at 50 mₑ. A heavier mass is only rough, and the interpolation's noise can make it far too light.", "In reality an actinide's 5f bands are much changed by spin–orbit coupling and by correlation, which are left out, so the figures for any edge that is made of them are only a rough guide.", "Coordinates of k are in the reciprocal axes of the conventional cell.", "The remaining notes are on the crystal's structure and ground state.", "A partly filled 5f shell has several states in r²SCAN, and a calculation can end in one that is up to 0.1 eV per atom above the lowest, with another gap and another ranking of the magnetic orders.", "The ground state's moments on neptunium are the spins alone, without the orbital moments that spin–orbit coupling brings. The real moments on neptunium, and their order, may be quite different, or they may vanish.", "r²SCAN puts the filled 5f levels of neptunium too high and the empty ones too low, so the real gap may be much wider than r²SCAN's.", "With spin–orbit coupling a gap in r²SCAN+rVV10 is usually too narrow, so it needn't be nearer the real one than the gap without.", "r²SCAN+rVV10 can choose the wrong magnetic order, or give one to a crystal that really has none."], "caution": "Some of these results are doubtful; see the notes after them.", "values": {"electron_mass_mₑ": 37, "electron_masses_by_direction_mₑ": {"along a": 26, "along b": 28, "normal to the ab plane": "over 50"}, "electron_density_of_states_mass_mₑ": 28, "effective_density_of_conduction_states_at_300_K_per_cm3": 3.7e+21, "conduction_bottom_at": "near k = (0, 0.67, 0)", "distance_to_the_next_conduction_band_of_its_spin_eV": 0.0, "hole_mass_mₑ": 5.3, "hole_masses_by_direction_mₑ": {"at 2° from a": 3.9, "along b": 4.1, "at 2° from the normal to the ab plane": 16}, "hole_density_of_states_mass_mₑ": 8.1, "effective_density_of_valence_states_at_300_K_per_cm3": 5.8e+20, "valence_top_at": "near k = (0.34, 1, −0.38)", "distance_to_the_next_valence_band_of_its_spin_eV": 0.01}, "structure": {"cell": {"a": 7.402, "b": 12.816, "c": 8.212, "beta": 107.31}, "sites": [["Rb", "2a", 0, 0, 0], ["Rb", "4g", 0, 0.3439, 0], ["Na", "2d", 0, 0.5, 0.5], ["Np", "4h", 0, 0.1675, 0.5], ["Se", "4i", 0.21, 0, 0.6939], ["Se", "8j", 0.2452, 0.3214, 0.6999]], "relaxed_in": "r²SCAN+rVV10", "starting_structure": "a calculated one from the Alexandria database"}, "ground_state": {"method": "r²SCAN+rVV10", "program": "dft", "energy_above_hull_meV_per_atom": 0, "magnetic_order": "antiferromagnetic"}, "notes_on_the_results": {"notes": ["Electrons, whose edge lies at a point near k = (0, 0.67, 0): 25.7 mₑ along a, 28.2 along b and 160 normal to the ab plane, with a harmonic mean of 37.2. Their density-of-states mass, with all bands and valleys, is 27.8 mₑ. At the edge's own wavevector, the next band of its spin lies 0.06 eV higher. Among the states within 0.1 eV of the edge, that vertical distance falls to zero.", "HSE06 puts the conduction bottom at zone-boundary point k = (0, 0, 0.5), so the electrons' masses may differ from these.", "HSE06 puts the valence top at zone-boundary point k = (0, 0, 0.5), so the holes' masses may differ from these.", "The gap of these bands, 1.40 eV, is well under HSE06's, 2.49, so their edges may be other states than the real ones, or have other shapes."], "on_the_method": {"known_error": "We have no test on magnets or on bands as narrow as its electrons' and holes', whose masses depend strongly on the functional, and whose real carriers often hop as small polarons."}}, "run_times": {"this_property": ["r²SCAN+rVV10 single point with band energies, 6 runs (12 atoms, 5×5×5 k-mesh, spin-polarised): from 83 s (bands at 55 k-points) to 3.5 min (bands at 320 k-points) on 16 vCPUs (AMD EPYC), summing to 16 min.", "BoltzTraP2, band interpolation and Boltzmann transport (12 atoms, 18 bands, 465 irreducible k-points): 9 s on 4 vCPUs (AMD EPYC).", "Together these used 4.2 vCPU-hours."]}}